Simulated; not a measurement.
{"material": "amorphous Ti₀.₉Sc₀.₁O₁.₉₅ on GaN", "family": "amorphous insulators on GaN and silicon carbide", "design": {"channel": "GaN", "host": "Ti", "guest": "Sc", "share": 0.1, "nitrogen": 0}, "what": "band alignment of amorphous Ti₀.₉Sc₀.₁O₁.₉₅ on GaN(0001)", "method": "The line-up is the mean of 10 stacks in r²SCAN, and the insulator's edges are the median of 6 vibrating cells in dielectric-dependent PBE0. All were quenched with the learned potential PET-MAD. The channel's edges are HSE06's, with spin–orbit coupling. The code is our DFT code, but for the channel's lattice and spin–orbit shift and the permittivity, which are VASP's. The interfaces are abrupt, with no interlayer. A stack has a gap if r²SCAN gives it over 0.3 eV at its one k-point. The others are averaged in, and the barriers are unsound if they are the majority. VASP is version 6.6.1, in our patched build r9 for the channel, and our patched build r10 for the permittivity. Stacks and cells of the glass are tested by their structures, with limits of our own, and those that fail are left out of the means. A stack fails if no chain of bonds leads through its insulator, if it holds a molecule of N₂, or if it partly crystallised. A cell of the glass fails for either of the last two reasons, and also counts as partly crystallised if neighbouring cations' bond-order vectors q₆ overlap by over 0.5 on average. One with a bond between two anions is also run in r²SCAN on 2×2×2 k-points, and fails unless it has a gap of at least 0.5 eV there. Any that fail several tests are counted under only one. The method's own check against measurements was made without these tests. In 1 of the 6 cells of the glass that count, the relaxation stopped with a force of over 0.1 eV/Å left. The largest is 0.51 eV/Å. In 4 of the 6 cells of the glass that count, the conduction edge passes over a different number of empty levels in the snapshot than at rest, so its shift with the vibrations is partly a change of level. PET-MAD gives forces in two ways, as the gradient of its energy and by a quicker direct prediction, which needn't agree with it. The glass alone was quenched with the gradient. The stacks, and the glasses in the method's own check against measurements, were quenched with the direct forces. On average, the middles of the stacks' films are 91% as dense as the glass. The optical permittivity is from r²SCAN in VASP.", "check_against_measurements": {"summary": "Barriers for holes were compared with 18 photoemission values from three groups, mostly of simple oxides on GaN. A change of insulator within one group's values was 0.63 eV off, against 1.03 eV for predicting no change, but among the metal oxides alone it was hardly better than predicting no change. Barriers for electrons failed the same check (1.6 eV off, no better than no change), and oxynitrides, the interface's own dipole and the other properties are unchecked.", "properties": {"barrier for holes": {"bar": "missed, with an error in a change of 0.63 eV, where 0.5 was allowed and predicting no change gives 1.03", "least_change_taken_as_resolved": "0.65 eV"}}, "failed": {"barrier for electrons": "an error in a change of 1.63 eV, against a bar of 0.50 and 1.60 for predicting no change"}}, "known_limit": "Against 12 measured cases on GaN and SiC, ten of this method's conduction edges were within about 0.8 eV, as often high as low. MgO's was about 3 eV too low, and that of an oxide of Al and Ti 1.5 eV too high. So a change in the barrier for electrons between insulators was no better than predicting none.", "caveats": ["By our own rule, a cell is partly crystallised if its cations' strongest Bragg peak is over half a perfect crystal's. Glassy ones have 0.15 to 0.4 of it, and some lie between.", "The hybrid's gaps of these glasses can miss those of real films by about 2 eV either way. Silica's is 9.9 eV against a measured 8.9 (Afanas'ev and Stesmans, 2000), and MgO's barriers on GaN are 2.3 eV for holes and 0.1 for electrons, against a measured 1.2 and 2.8 (Supardan and colleagues, 2019)."], "against_photoemission": "This very pair wasn't compared. In the check's TiO₂ on GaN, the insulator's conduction edge over the channel's valence edge is 0.53 eV above one group's measured value, and the barrier for holes is 0.34 eV above one group's measured value. This design may miss by another amount.", "percent_of_stacks_with_a_gap": 100.0, "channel_gap_ev": 3.154, "values": {"electron_barrier_ev": 0.66, "hole_barrier_ev": 1.102, "insulator_gap_ev": 4.915, "density_g_cm3": 3.324, "optical_permittivity": 4.482}, "standard_errors_of_sampling": {"electron_barrier_ev": 0.073, "hole_barrier_ev": 0.056, "insulator_gap_ev": 0.058, "density_g_cm3": 0.024, "optical_permittivity": 0.037}, "tests_of_the_structures": {"stacks": {"calculated": 10, "passed": 10}, "cells_of_the_glass": {"calculated": 6, "passed": 6}}, "definitions": "The barrier for holes is the channel's valence edge less the insulator's, and that for electrons is the insulator's conduction edge less the channel's. By our own rule, the glass's valence edge passes over one filled level for every 20 anions, which in oxides usually puts it 0.2 to 0.7 eV under the highest, and with nitrogen can put it further. Its conduction edge passes over up to as many empty levels that are spread over fewer than ten atoms.", "run_times": ["r²SCAN and HSE06 on the channel's crystal in our DFT code (4 atoms): 11 s on 16 vCPUs (Intel Xeon).", "melt and quench of the insulator on the channel with PET-MAD, 10 runs (289 atoms): 731 to 1,846 s each on 16 vCPUs (AMD EPYC, Intel Xeon).", "r²SCAN relaxation of the stack in our DFT code, 10 runs (379 atoms): 341 to 1,014 s each on 16 vCPUs (AMD EPYC, Intel Xeon).", "melt, quench and vibrations of the glass with PET-MAD, on its energy's gradient, 6 runs (106 atoms): 3,785 to 3,989 s each on 4 vCPUs (AMD EPYC).", "r²SCAN relaxation of the glass in our DFT code, 6 runs (106 atoms): 157 to 917 s each on 16 vCPUs (AMD EPYC, Intel Xeon).", "levels of the glass in our DFT code, once with HSE06 and twice with dielectric-dependent PBE0, 6 runs (106 atoms): 268 to 999 s each on 16 vCPUs (AMD EPYC, Intel Xeon)."]}